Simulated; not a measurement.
{"series": "surface segregation, as its sublattice changes (dopant: Si; crystal: InP; face: (001)-2×4 with mixed dimers; cover: none)", "what_changes": "its sublattice", "about": "These values are gathered from the members' own records, and the series may have further members that aren't given here. A pair of members is compared in the methods that have both. The methods disagree on it if two put it in opposite orders, each by more than any stated margin, and it's otherwise too close to tell if one is within that margin. Signs are counted likewise. A percentage is null where the mean size is within the margin. Agreement between methods doesn't show that they're right.", "quantities": [{"quantity": "the segregation energy from a deep layer to the lowest site in the outermost layer of the atoms that it replaces, with any cover left in place, in eV", "methods_and_checks": ["Plane-wave PAW DFT on slabs in the DFT code, with no zero-point terms. The structures were relaxed with r²SCAN+rVV10, and any other method is a single point on those. This sort of step missed our check against measurements. Against 6 measured segregation enthalpies on Si(001) and Ge(001), r²SCAN+rVV10 was off by 0.29 eV on average (53% of their mean size), and too low in 4. On the same structures the error was 0.30 eV (53%) in HSE06-D3(BJ), 0.26 eV (47%) in rev-vdW-DF2, 0.28 eV (51%) in RPBE. Of 9 differences over 0.3 eV between those cases, r²SCAN+rVV10 had the right sign in 8, and was off by 0.39 eV (72%) on average. The references are all one laboratory's, from growth that may not have reached equilibrium, and no compound was checked. RPBE has no dispersion term, so can put a state that dispersion binds, as it does a large adsorbed molecule, far too high. The methods' agreement is therefore also counted without it. "], "members": [{"member": "anion sites", "note": "Its own record lists a doubt. The program warned of one of its states in HSE06-D3(BJ).", "r²SCAN+rVV10": -0.4, "HSE06-D3(BJ)": -0.63, "rev-vdW-DF2": -0.2, "RPBE": -0.27}, {"member": "cation sites", "note": "Its own record lists a doubt. Its deep reference's carrier lies at the surface, so the value depends on that depth.", "r²SCAN+rVV10": -0.02, "HSE06-D3(BJ)": -0.09, "rev-vdW-DF2": 0.28, "RPBE": 0.2}], "agreement": {"margin": 0.03, "all methods but RPBE": {"on_each_member's_sign": {"agree": 1, "disagree": 1}, "on_each_pair's_order": {"agree": 1, "disagree": 0}}, "all methods": {"on_each_member's_sign": {"agree": 1, "disagree": 1}, "on_each_pair's_order": {"agree": 1, "disagree": 0}}, "HSE06-D3(BJ) against r²SCAN+rVV10": {"on_each_member's_sign": {"agree": 1, "disagree": 0, "too_close_to_tell": 1}, "on_each_pair's_order": {"agree": 1, "disagree": 0}, "mean_difference": -0.15, "mean_absolute_difference_as_percent_of_the_mean_size": 71.4, "mean_absolute_difference_in_changes_between_members_as_percent_of_their_mean_size": 42.1}, "rev-vdW-DF2 against r²SCAN+rVV10": {"on_each_member's_sign": {"agree": 1, "disagree": 0, "too_close_to_tell": 1}, "on_each_pair's_order": {"agree": 1, "disagree": 0}, "mean_difference": 0.25, "mean_absolute_difference_as_percent_of_the_mean_size": 119.0, "mean_absolute_difference_in_changes_between_members_as_percent_of_their_mean_size": 26.3}, "RPBE against r²SCAN+rVV10": {"on_each_member's_sign": {"agree": 1, "disagree": 0, "too_close_to_tell": 1}, "on_each_pair's_order": {"agree": 1, "disagree": 0}, "mean_difference": 0.175, "mean_absolute_difference_as_percent_of_the_mean_size": 83.3, "mean_absolute_difference_in_changes_between_members_as_percent_of_their_mean_size": 23.7}}}, {"quantity": "the segregation energy from a deep layer to the lowest site in the second outermost layer of the atoms that it replaces, with any cover left in place, in eV", "methods_and_checks": ["Plane-wave PAW DFT on slabs in the DFT code, with no zero-point terms. The structures were relaxed with r²SCAN+rVV10, and any other method is a single point on those. This sort of step missed our check against measurements. Against 6 measured segregation enthalpies on Si(001) and Ge(001), r²SCAN+rVV10 was off by 0.29 eV on average (53% of their mean size), and too low in 4. On the same structures the error was 0.30 eV (53%) in HSE06-D3(BJ), 0.26 eV (47%) in rev-vdW-DF2, 0.28 eV (51%) in RPBE. Of 9 differences over 0.3 eV between those cases, r²SCAN+rVV10 had the right sign in 8, and was off by 0.39 eV (72%) on average. The references are all one laboratory's, from growth that may not have reached equilibrium, and no compound was checked. RPBE has no dispersion term, so can put a state that dispersion binds, as it does a large adsorbed molecule, far too high. The methods' agreement is therefore also counted without it. "], "members": [{"member": "anion sites", "note": "Its own record lists a doubt. The program warned of one of its states in HSE06-D3(BJ).", "r²SCAN+rVV10": -0.38, "HSE06-D3(BJ)": -0.55, "rev-vdW-DF2": -0.22, "RPBE": -0.28}, {"member": "cation sites", "note": "Its own record lists a doubt. Its deep reference's carrier lies at the surface, so the value depends on that depth.", "r²SCAN+rVV10": -0.33, "HSE06-D3(BJ)": -0.36, "rev-vdW-DF2": -0.21, "RPBE": -0.26}], "agreement": {"margin": 0.03, "all methods but RPBE": {"on_each_member's_sign": {"agree": 2, "disagree": 0}, "on_each_pair's_order": {"agree": 0, "disagree": 0, "too_close_to_tell": 1}}, "all methods": {"on_each_member's_sign": {"agree": 2, "disagree": 0}, "on_each_pair's_order": {"agree": 0, "disagree": 0, "too_close_to_tell": 1}}, "HSE06-D3(BJ) against r²SCAN+rVV10": {"on_each_member's_sign": {"agree": 2, "disagree": 0}, "on_each_pair's_order": {"agree": 1, "disagree": 0}, "mean_difference": -0.1, "mean_absolute_difference_as_percent_of_the_mean_size": 28.2, "mean_absolute_difference_in_changes_between_members_as_percent_of_their_mean_size": 280.0}, "rev-vdW-DF2 against r²SCAN+rVV10": {"on_each_member's_sign": {"agree": 2, "disagree": 0}, "on_each_pair's_order": {"agree": 0, "disagree": 0, "too_close_to_tell": 1}, "mean_difference": 0.14, "mean_absolute_difference_as_percent_of_the_mean_size": 39.4, "mean_absolute_difference_in_changes_between_members_as_percent_of_their_mean_size": 80.0}, "RPBE against r²SCAN+rVV10": {"on_each_member's_sign": {"agree": 2, "disagree": 0}, "on_each_pair's_order": {"agree": 0, "disagree": 0, "too_close_to_tell": 1}, "mean_difference": 0.085, "mean_absolute_difference_as_percent_of_the_mean_size": 23.9, "mean_absolute_difference_in_changes_between_members_as_percent_of_their_mean_size": 60.0}}}]}